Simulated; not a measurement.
{"material": "amorphous La₀.₈Al₀.₂O₀.₉₁N₀.₃₉ on monolayer WS₂", "family": "amorphous insulators on monolayer channels", "design": {"channel": "WS2", "host": "La", "guest": "Al", "share": 0.2, "nitrogen": 0.3}, "what": "one cell of amorphous La₀.₈Al₀.₂O₀.₉₁N₀.₃₉", "formula": "Al8La32N16O36", "method": "Quenched from the melt with the learned potential PET-MAD, which also gave the vibrations, and relaxed with its cell in r²SCAN (our DFT code). The gap with vibrations is from one snapshot, so its difference from the gap at rest is noisy. A gap is at Γ. It passes over one filled level for every 20 anions, and up to as many empty ones that are spread over fewer than ten atoms. The optical permittivity is from r²SCAN in VASP.", "check_against_measurements": {"summary": "This method failed its check, against 20 barriers for holes by photoemission on MoS₂ and WS₂ of one or more layers. A change of insulator was 1.31 eV off (root mean square), where 0.5 was allowed and predicting no change gives 1.28. The values were 1.0 eV off, and the worst, one each of TiO₂ and ZnO, 2.5 eV. Three changes of channel on silica were 0.95 eV off, against 0.57. Six conduction edges by internal photoemission were from 0.4 eV too low to 1.4 eV too high. These figures are from before hydrogen was tethered to the anions in the melt. The channel's gap, which the barrier for electrons subtracts, is unchecked, as are the density, the permittivity and the bonds.", "properties": {}}, "caveats": ["By our own rule, a cell is partly crystallised if its cations' strongest Bragg peak is over half a perfect crystal's. Glassy ones have 0.15 to 0.4 of it, and some lie between.", "The hybrid's gaps of these glasses can miss those of real films by about 2 eV either way. Silica's is 9.9 eV against a measured 8.9 (Afanas'ev and Stesmans, 2000)."], "quench_ps": 13.8, "partly_crystallised": false, "density_g_cm3": 5.685, "optical_permittivity_zz": 4.884, "gap_ev": {"r2scan": 2.428, "hse06": 3.213, "dielectric_dependent_pbe0": 3.615, "dielectric_dependent_pbe0_with_vibrations": 3.433}, "cations": {"Al": {"anions_around": 4.0, "median_bond_angstrom": 1.821}, "La": {"anions_around": 6.062, "median_bond_angstrom": 2.5}}, "largest_force_left_ev_angstrom": 0.044, "structure_from_learned_potential": {"lattice_angstrom": [[11.659, 0.0, 0.0], [0.0, 11.659, 0.0], [0.0, 0.0, 11.659]], "sites_fractional": [["La", 0.5556, 0.2847, 0.3758], ["La", 0.9721, 0.1113, 0.9154], ["La", 0.2565, 0.4115, 0.2961], ["Al", 0.6205, 0.135, 0.8413], ["La", 0.4906, 0.8654, 0.7975], ["Al", 0.5416, 0.5608, 0.3315], ["La", 0.4313, 0.0287, 0.5395], ["La", 0.5118, 0.0193, 0.2439], ["N", 0.622, 0.9935, 0.9215], ["Al", 0.9585, 0.2468, 0.1755], ["N", 0.0015, 0.717, 0.7578], ["O", 0.4585, 0.8377, 0.5639], ["La", 0.0146, 0.5193, 0.7046], ["La", 0.7611, 0.4449, 0.1828], ["N", 0.7862, 0.1602, 0.8114], ["N", 0.1041, 0.2982, 0.1947], ["O", 0.7992, 0.5484, 0.7438], ["La", 0.781, 0.7052, 0.3375], ["N", 0.1017, 0.2312, 0.8154], ["La", 0.953, 0.9021, 0.143], ["La", 0.7983, 0.0702, 0.3428], ["N", 0.1695, 0.3536, 0.4883], ["Al", 0.2789, 0.2383, 0.4881], ["O", 0.9201, 0.1004, 0.1581], ["O", 0.3646, 0.9582, 0.3633], ["La", 0.0907, 0.638, 0.1799], ["La", 0.2792, 0.1246, 0.8406], ["O", 0.6506, 0.2857, 0.5656], ["La", 0.0899, 0.9742, 0.4292], ["La", 0.3292, 0.7689, 0.3797], ["O", 0.9592, 0.6111, 0.5132], ["Al", 0.5269, 0.2808, 0.6564], ["O", 0.9142, 0.5467, 0.2577], ["La", 0.2234, 0.1203, 0.1771], ["O", 0.34, 0.2269, 0.3428], ["O", 0.1836, 0.6026, 0.6221], ["La", 0.8268, 0.7546, 0.6525], ["La", 0.72, 0.4753, 0.5652], ["O", 0.9021, 0.2891, 0.0354], ["La", 0.9839, 0.4196, 0.4023], ["O", 0.7299, 0.5069, 0.9888], ["O", 0.7025, 0.9623, 0.1874], ["O", 0.7507, 0.9315, 0.7032], ["O", 0.4847, 0.7432, 0.9605], ["N", 0.3021, 0.9147, 0.8234], ["O", 0.864, 0.2896, 0.2858], ["N", 0.515, 0.1392, 0.7249], ["N", 0.2239, 0.1066, 0.5571], ["O", 0.868, 0.9369, 0.95], ["O", 0.41, 0.2949, 0.5554], ["La", 0.6518, 0.8022, 0.0723], ["Al", 0.7495, 0.9253, 0.8552], ["O", 0.9904, 0.4919, 0.9052], ["La", 0.7502, 0.1137, 0.6173], ["O", 0.0693, 0.7678, 0.0346], ["N", 0.1544, 0.8031, 0.4987], ["O", 0.6189, 0.2571, 0.9369], ["La", 0.4744, 0.3151, 0.0555], ["La", 0.8058, 0.3687, 0.8695], ["O", 0.4577, 0.4866, 0.9604], ["N", 0.5792, 0.6818, 0.2297], ["La", 0.3626, 0.5011, 0.6105], ["O", 0.2203, 0.5089, 0.1116], ["O", 0.1437, 0.0421, 0.9935], ["O", 0.2951, 0.247, 0.0048], ["O", 0.8953, 0.8843, 0.3449], ["O", 0.91, 0.3747, 0.586], ["O", 0.273, 0.7376, 0.1863], ["O", 0.8333, 0.7368, 0.1277], ["O", 0.54, 0.4239, 0.7085], ["O", 0.926, 0.0907, 0.5095], ["La", 0.1763, 0.7964, 0.7049], ["La", 0.0561, 0.2198, 0.6167], ["O", 0.1541, 0.5856, 0.3668], ["O", 0.4787, 0.6596, 0.6994], ["N", 0.6853, 0.6876, 0.5259], ["La", 0.4089, 0.6151, 0.1024], ["N", 0.4464, 0.5993, 0.4592], ["La", 0.5885, 0.5755, 0.8474], ["La", 0.2525, 0.8742, 0.0241], ["La", 0.1285, 0.3684, 0.9936], ["Al", 0.5313, 0.7026, 0.5573], ["N", 0.6715, 0.4714, 0.3615], ["O", 0.1259, 0.9574, 0.2363], ["N", 0.6101, 0.0812, 0.4262], ["N", 0.5987, 0.2094, 0.1884], ["Al", 0.1049, 0.6551, 0.4931], ["O", 0.4535, 0.4573, 0.2415], ["O", 0.7242, 0.7673, 0.8634], ["La", 0.9034, 0.6763, 0.9334], ["La", 0.7269, 0.1238, 0.0614], ["O", 0.3721, 0.0137, 0.1007]]}, "structure_after_r2scan": {"lattice_angstrom": [[11.197, -0.305, -0.011], [-0.305, 11.912, -0.009], [-0.011, -0.009, 11.966]], "sites_fractional": [["La", 0.5639, 0.281, 0.3775], ["La", 0.9819, 0.1382, 0.9182], ["La", 0.2477, 0.4104, 0.2897], ["Al", 0.624, 0.1295, 0.8345], ["La", 0.5006, 0.8583, 0.7965], ["Al", 0.5411, 0.5573, 0.3349], ["La", 0.4289, 0.0224, 0.5458], ["La", 0.5035, 0.0233, 0.2499], ["N", 0.6257, 0.9899, 0.9072], ["Al", 0.9568, 0.2577, 0.1692], ["N", 0.0103, 0.7146, 0.7596], ["O", 0.4507, 0.8271, 0.5663], ["La", 0.0047, 0.514, 0.7127], ["La", 0.761, 0.4472, 0.1892], ["N", 0.7915, 0.1782, 0.8096], ["N", 0.1133, 0.3023, 0.1631], ["O", 0.7848, 0.5378, 0.7575], ["La", 0.7797, 0.7082, 0.3442], ["N", 0.1309, 0.2326, 0.8106], ["La", 0.9576, 0.9136, 0.133], ["La", 0.8048, 0.0702, 0.3406], ["N", 0.1778, 0.3475, 0.4801], ["Al", 0.2808, 0.2296, 0.4687], ["O", 0.9257, 0.1097, 0.1603], ["O", 0.3611, 0.9508, 0.3736], ["La", 0.0862, 0.6577, 0.1962], ["La", 0.3006, 0.1231, 0.8547], ["O", 0.6552, 0.2954, 0.5695], ["La", 0.0972, 0.9676, 0.4222], ["La", 0.3327, 0.7623, 0.3851], ["O", 0.9447, 0.6024, 0.5205], ["Al", 0.5233, 0.2757, 0.6509], ["O", 0.9144, 0.555, 0.2664], ["La", 0.2192, 0.1277, 0.1631], ["O", 0.337, 0.2247, 0.3274], ["O", 0.1778, 0.5918, 0.6174], ["La", 0.8325, 0.7638, 0.6589], ["La", 0.718, 0.4869, 0.5697], ["O", 0.8713, 0.2943, 0.0474], ["La", 0.9776, 0.4213, 0.4133], ["O", 0.6622, 0.4727, 0.004], ["O", 0.693, 0.9619, 0.1828], ["O", 0.7771, 0.9431, 0.7064], ["O", 0.4836, 0.7329, 0.9592], ["N", 0.3124, 0.9149, 0.8215], ["O", 0.8732, 0.2979, 0.2872], ["N", 0.5207, 0.1353, 0.7153], ["N", 0.221, 0.1021, 0.5387], ["O", 0.8771, 0.9611, 0.9514], ["O", 0.4145, 0.2815, 0.5407], ["La", 0.6559, 0.7988, 0.0752], ["Al", 0.763, 0.9293, 0.8537], ["O", 0.9916, 0.4889, 0.9076], ["La", 0.7562, 0.1275, 0.6171], ["O", 0.0757, 0.7708, 0.0354], ["N", 0.1478, 0.7976, 0.5004], ["O", 0.6004, 0.2368, 0.9346], ["La", 0.4923, 0.3278, 0.0625], ["La", 0.7865, 0.3697, 0.8821], ["O", 0.3874, 0.4821, 0.9565], ["N", 0.5863, 0.6795, 0.2384], ["La", 0.3455, 0.4801, 0.5924], ["O", 0.2078, 0.5287, 0.1288], ["O", 0.1436, 0.0402, 0.9912], ["O", 0.3094, 0.2464, 0.0117], ["O", 0.8942, 0.8881, 0.3367], ["O", 0.9148, 0.369, 0.5901], ["O", 0.2893, 0.7473, 0.1899], ["O", 0.8387, 0.7364, 0.1216], ["O", 0.515, 0.4113, 0.7111], ["O", 0.9305, 0.094, 0.5023], ["La", 0.1962, 0.786, 0.6987], ["La", 0.0685, 0.2149, 0.6157], ["O", 0.1504, 0.584, 0.3756], ["O", 0.4688, 0.65, 0.6975], ["N", 0.6863, 0.6923, 0.5349], ["La", 0.4058, 0.615, 0.1084], ["N", 0.4445, 0.593, 0.459], ["La", 0.549, 0.5585, 0.8474], ["La", 0.2615, 0.8752, 0.0207], ["La", 0.1744, 0.3936, 0.9827], ["Al", 0.525, 0.6965, 0.5614], ["N", 0.6735, 0.4723, 0.3675], ["O", 0.1308, 0.9539, 0.2303], ["N", 0.6139, 0.0849, 0.4299], ["N", 0.6033, 0.2141, 0.1909], ["Al", 0.097, 0.6502, 0.4985], ["O", 0.4513, 0.46, 0.2407], ["O", 0.7412, 0.7756, 0.8623], ["La", 0.9186, 0.6786, 0.9319], ["La", 0.7207, 0.1209, 0.0596], ["O", 0.3779, 0.0194, 0.0968]]}, "run_times": ["r²SCAN and HSE06 on the channel in our DFT code, 2 runs (3 to 12 atoms): 22 to 28 s each on 16 vCPUs (AMD EPYC, Intel Xeon).", "melt, quench and vibrations of the glass with PET-MAD, 6 runs (92 atoms): 1,746 to 2,002 s each on 4 vCPUs (AMD EPYC).", "r²SCAN relaxation of the glass in our DFT code, 6 runs (92 atoms): 247 to 709 s each on 16 vCPUs (AMD EPYC, Intel Xeon).", "levels of the glass in our DFT code, once with HSE06 and twice with dielectric-dependent PBE0, 6 runs (92 atoms): 242 to 425 s each on 16 vCPUs (AMD EPYC).", "melt and quench of the film with PET-MAD, 16 runs (115 atoms): 1,530 to 2,993 s each on 4 vCPUs (AMD EPYC).", "relaxation of the sheet on the film with PET-MAD and D3, 16 runs (151 atoms): 333 to 704 s each on 4 vCPUs (AMD EPYC).", "r²SCAN+rVV10 relaxation of the stack in our DFT code, 16 runs (151 atoms): 85 to 222 s each on 16 vCPUs (AMD EPYC)."]}